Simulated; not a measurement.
{"material": "amorphous In₄₁Zn₃₁Ga₂₈ oxide", "family": "amorphous oxide semiconductors", "design": {"base": "In", "second": "Ga", "second_percent": 28, "third": "Zn", "third_percent": 31, "fourth": null, "fourth_percent": 0}, "nominal_atomic_percent": {"Ga": 11.94, "In": 17.48, "O": 57.36, "Zn": 13.22}, "method": "The learned potential PET-MAD-S 1.6 cooled 6 melts of about 101 atoms (starting temperature 3000 to 3700 K) at 67 to 82 K/ps, with its pressure corrected to DFT's, to 45% of their starting temperature, and then to 300 K in a few ps. r²SCAN+rVV10 then relaxed each glass's atoms and volume at 0 K. Springs kept the hot anions from pairing. So fast a quench leaves more disorder than a real glass has, and the composition may really crystallise or unmix. VASP then calculated the cells in r²SCAN+rVV10 at one k-point, without spin. A cell counts as relaxed if no force is over 0.15 eV/Å. A learned potential proposes how the ions follow a strain or a field, and directions in which it slides are pinned. That can leave one cell's modulus a fifth too high. The moduli are Voigt's averages, an upper bound. Neighbours are counted within 1.32 times the cation's usual distance to its three nearest anions, and their means are over the cations. The mean bond length averages each kind of bond's median. The formation energy is from the elements' crystals and molecules, whose runs had their own cutoff and k-meshes, with no correction. The electrons' responses are plain r²SCAN's. ε∞ is from our DFT code, by perturbation theory on a 3×3×3 mesh, with the cells as VASP had relaxed them. The ions' part of κ is VASP's, with Born charges from a finite field at one k-point. The spectrum is VASP's, of independent electrons on a 3×3×3 mesh, with the empty bands raised by HSE06's shift. Tauc's line is fitted where α is 30,000 to 200,000 per cm, and no gap is given where it ends well below the cells' lowest transitions. The index is at 633 nm, from our DFT code's ε∞, with that spectrum's dispersion.", "check_against_measurements": {"summary": "Against measurements on dense films and bulk glasses of oxides and oxynitrides, this method's mean error, and its root-mean-square error in a change, were: density 1% low and 5% (45 cases); Young's modulus 18% low and 21% (29 cases); index 1% high and 3% (34 cases); dielectric constant κ 3% low and 37% (76 cases); Tauc gap 13% low and 23% (31 cases, and 1 with no value). Over amorphous materials of all sorts, they were 1% high and 2% for 50 bond lengths, and 1% high and 13% for 53 coordination numbers. No formation energy or thermal conductivity was compared. Those cases had ε∞ from VASP's finite field at one k-point, so the index and κ with our DFT code's ε∞ haven't been compared with measurements.", "properties": {"density": {"bar": "met", "least_change_taken_as_resolved": "12%"}, "Young's modulus": {"bar": "missed, with an error in a change of 21% (23% among films), against a bar of 11% and 64% for predicting no change", "least_change_taken_as_resolved": "26%"}, "refractive index": {"bar": "missed, with an error in a change of 4.1% among films, against a bar of 3.5% and 19% for predicting no change", "least_change_taken_as_resolved": "7%"}, "dielectric constant κ": {"bar": "missed, with an error in a change of 37% (45% among films), against a bar of 15% and 90% for predicting no change", "least_change_taken_as_resolved": "57%"}, "mean bond length": {"bar": "missed, with an error in a change of 2.7% among films, against a bar of 2% and 22% for predicting no change", "least_change_taken_as_resolved": "4%"}, "mean coordination number": {"bar": "missed, with an error in a change of 13% (15% among films), against a bar of 10% and 69% for predicting no change", "least_change_taken_as_resolved": "17%"}}}, "density_g_per_cm3": {"mean": 6.105, "standard_error": 0.034, "cells": 6}, "youngs_modulus_gpa": {"mean": 103.58, "standard_error": 4.954, "cells": 6}, "refractive_index": {"mean": 2.105, "standard_error": 0.012, "cells": 4}, "static_dielectric_constant": {"mean": 14.745, "standard_error": 0.85, "cells": 4}, "mean_coordination": {"mean": 4.922, "standard_error": 0.041, "cells": 6}, "mean_bond_length_angstrom": {"mean": 2.046, "standard_error": 0.002, "cells": 6}, "formation_energy_ev_per_atom": {"mean": -1.777, "standard_error": 0.003, "cells": 6}, "reuss_lower_bound_on_youngs_modulus_gpa": 87.406, "neighbours": {"Ga": {"O": {"number": 4.486, "median_distance_angstrom": 1.884}}, "In": {"O": {"number": 5.679, "median_distance_angstrom": 2.162}}, "O": {"Ga": {"number": 0.931, "median_distance_angstrom": 1.884}, "In": {"number": 1.735, "median_distance_angstrom": 2.162}, "Zn": {"number": 0.994, "median_distance_angstrom": 1.996}}, "Zn": {"O": {"number": 4.312, "median_distance_angstrom": 1.996}}}, "notes_on_the_results": {"remarks": ["HSE06's highest filled and lowest empty levels at Γ, which may be a defect's, lie 2.35, 2.51, 2.43, 2.34 eV apart in the cells. It puts the six levels on each side of the gap 1.18 eV further apart, on average, than r²SCAN does.", "No Tauc gap is given, since the fitted line ends below the cells' lowest transitions.", "The cells' own indices are 2.101, 2.109, 2.132, 2.075, and those cells' mean density is 6.103 g/cm³."]}, "run_times": ["r²SCAN response to a field in our DFT code, 4 runs (96 to 103 atoms): 29 to 33 s each on one H100."]}